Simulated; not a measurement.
{"material": "amorphous B₀.₇Al₀.₃O₁.₅ on 4H-SiC", "family": "amorphous insulators on GaN and silicon carbide", "design": {"channel": "4H-SiC", "host": "B", "guest": "Al", "share": 0.3, "nitrogen": 0}, "what": "one periodic stack of amorphous B₀.₇Al₀.₃O₁.₅ and 4H-SiC(0001), with two interfaces", "formula": "Al15B35C120H24O87Si120", "method": "Quenched from the melt with the learned potential PET-MAD, and partly relaxed in r²SCAN with the channel's inner planes held. The barriers use this stack's line-up, HSE06 edges for the channel, and dielectric-dependent PBE0 edges for the vibrating glass. The channel is two mirrored halves, whose backs are capped with hydrogen and face each other across a gap.", "check_against_measurements": {"summary": "Barriers for holes were compared with 18 photoemission values from three groups, mostly of simple oxides on GaN. A change of insulator within one group's values was 0.63 eV off, against 1.03 eV for predicting no change, but among the metal oxides alone it was hardly better than predicting no change. Barriers for electrons failed the same check (1.6 eV off, no better than no change), and oxynitrides, the interface's own dipole and the other properties are unchecked.", "properties": {"barrier for holes": {"bar": "missed, with an error in a change of 0.63 eV, where 0.5 was allowed and predicting no change gives 1.03", "least_change_taken_as_resolved": "0.65 eV"}}, "failed": {"barrier for electrons": "an error in a change of 1.63 eV, against a bar of 0.50 and 1.60 for predicting no change"}}, "known_limit": "Against 12 measured cases on GaN and SiC, ten of this method's conduction edges were within about 0.8 eV, as often high as low. MgO's was about 3 eV too low, and that of an oxide of Al and Ti 1.5 eV too high. So a change in the barrier for electrons between insulators was no better than predicting none.", "caveats": ["By our own rule, a cell is partly crystallised if its cations' strongest Bragg peak is over half a perfect crystal's. Glassy ones have 0.15 to 0.4 of it, and some lie between.", "The hybrid's gaps of these glasses can miss those of real films by about 2 eV either way. Silica's is 9.9 eV against a measured 8.9 (Afanas'ev and Stesmans, 2000), and MgO's barriers on GaN are 2.3 eV for holes and 0.1 for electrons, against a measured 1.2 and 2.8 (Supardan and colleagues, 2019)."], "quench_ps": 13.8, "partly_crystallised": false, "strongest_bragg_peak_of_the_cations": 0.194, "barriers_ev": {"electrons": 2.884, "holes": 3.222}, "r2scan_gap_at_one_k_point_ev": 1.171, "largest_force_left_ev_angstrom": 0.052, "structure_from_learned_potential": {"lattice_angstrom": [[9.228, 5.328, 0.0], [-9.228, 5.328, 0.0], [0.0, 0.0, 48.171]], "sites_fractional": [["Si", 0.002, 0.4996, 0.5682], ["Si", 0.1693, 0.8388, 0.5681], ["Si", 0.0021, 0.0078, 0.5692], ["Si", 0.1675, 0.3322, 0.5686], ["Si", 0.3419, 0.6779, 0.5712], ["Si", 0.3292, 0.1618, 0.5687], ["Si", 0.5041, 0.5038, 0.5713], ["Si", 0.6622, 0.8397, 0.5697], ["Si", 0.5046, 0.0108, 0.5671], ["Si", 0.666, 0.3342, 0.5681], ["Si", 0.8338, 0.6712, 0.5698], ["Si", 0.8391, 0.1777, 0.5685], ["C", 0.1696, 0.6699, 0.5575], ["C", 0.3352, 0.0023, 0.5545], ["C", 0.1685, 0.1683, 0.5549], ["C", 0.3358, 0.5048, 0.5584], ["C", 0.5002, 0.8407, 0.5552], ["C", 0.4975, 0.3334, 0.557], ["C", 0.6665, 0.6721, 0.5566], ["C", 0.833, 0.0048, 0.5572], ["C", 0.6716, 0.1727, 0.5545], ["C", 0.8338, 0.5025, 0.5564], ["C", 0.0007, 0.8383, 0.5566], ["C", 0.005, 0.3368, 0.5544], ["Si", 0.1677, 0.6671, 0.5173], ["Si", 0.3336, 0.0004, 0.516], ["Si", 0.167, 0.1668, 0.5163], ["Si", 0.334, 0.5013, 0.5178], ["Si", 0.4997, 0.8342, 0.5165], ["Si", 0.4991, 0.3334, 0.5171], ["Si", 0.6663, 0.6677, 0.5173], ["Si", 0.833, 0.0006, 0.5172], ["Si", 0.6678, 0.1677, 0.516], ["Si", 0.8331, 0.5003, 0.5169], ["Si", 0.9997, 0.8343, 0.517], ["Si", 0.0008, 0.3336, 0.5161], ["C", 0.1667, 0.5, 0.5037], ["C", 0.3333, 0.8333, 0.5037], ["C", 0.1667, 1.0, 0.5037], ["C", 0.3333, 0.3333, 0.5037], ["C", 0.5, 0.6667, 0.5037], ["C", 0.5, 0.1667, 0.5037], ["C", 0.6667, 0.5, 0.5037], ["C", 0.8333, 0.8333, 0.5037], ["C", 0.6667, 1.0, 0.5037], ["C", 0.8333, 0.3333, 0.5037], ["C", 0.0, 0.6667, 0.5037], ["C", 0.0, 0.1667, 0.5037], ["Si", 0.1667, 0.5, 0.4644], ["Si", 0.3333, 0.8333, 0.4644], ["Si", 0.1667, 1.0, 0.4644], ["Si", 0.3333, 0.3333, 0.4644], ["Si", 0.5, 0.6667, 0.4644], ["Si", 0.5, 0.1667, 0.4644], ["Si", 0.6667, 0.5, 0.4644], ["Si", 0.8333, 0.8333, 0.4644], ["Si", 0.6667, 1.0, 0.4644], ["Si", 0.8333, 0.3333, 0.4644], ["Si", 0.0, 0.6667, 0.4644], ["Si", 0.0, 0.1667, 0.4644], ["C", 0.1667, 0.6667, 0.4513], ["C", 0.3333, 0.0, 0.4513], ["C", 0.1667, 0.1667, 0.4513], ["C", 0.3333, 0.5, 0.4513], ["C", 0.5, 0.8333, 0.4513], ["C", 0.5, 0.3333, 0.4513], ["C", 0.6667, 0.6667, 0.4513], ["C", 0.8333, 0.0, 0.4513], ["C", 0.6667, 0.1667, 0.4513], ["C", 0.8333, 0.5, 0.4513], ["C", 0.0, 0.8333, 0.4513], ["C", 0.0, 0.3333, 0.4513], ["Si", 0.1667, 0.6667, 0.4121], ["Si", 0.3333, 0.0, 0.4121], ["Si", 0.1667, 0.1667, 0.4121], ["Si", 0.3333, 0.5, 0.4121], ["Si", 0.5, 0.8333, 0.4121], ["Si", 0.5, 0.3333, 0.4121], ["Si", 0.6667, 0.6667, 0.4121], ["Si", 0.8333, 0.0, 0.4121], ["Si", 0.6667, 0.1667, 0.4121], ["Si", 0.8333, 0.5, 0.4121], ["Si", 0.0, 0.8333, 0.4121], ["Si", 0.0, 0.3333, 0.4121], ["C", 1.0, 0.5, 0.3991], ["C", 0.1667, 0.8333, 0.3991], ["C", 0.0, 0.0, 0.3991], ["C", 0.1667, 0.3333, 0.3991], ["C", 0.3333, 0.6667, 0.3991], ["C", 0.3333, 0.1667, 0.3991], ["C", 0.5, 0.5, 0.3991], ["C", 0.6667, 0.8333, 0.3991], ["C", 0.5, 1.0, 0.3991], ["C", 0.6667, 0.3333, 0.3991], ["C", 0.8333, 0.6667, 0.3991], ["C", 0.8333, 0.1667, 0.3991], ["Si", 1.0, 0.5, 0.3598], ["Si", 0.1667, 0.8333, 0.3598], ["Si", 0.0, 0.0, 0.3598], ["Si", 0.1667, 0.3333, 0.3598], ["Si", 0.3333, 0.6667, 0.3598], ["Si", 0.3333, 0.1667, 0.3598], ["Si", 0.5, 0.5, 0.3598], ["Si", 0.6667, 0.8333, 0.3598], ["Si", 0.5, 1.0, 0.3598], ["Si", 0.6667, 0.3333, 0.3598], ["Si", 0.8333, 0.6667, 0.3598], ["Si", 0.8333, 0.1667, 0.3598], ["C", 0.1667, 0.6667, 0.3467], ["C", 0.3333, 0.0, 0.3467], ["C", 0.1667, 0.1667, 0.3467], ["C", 0.3333, 0.5, 0.3467], ["C", 0.5, 0.8333, 0.3467], ["C", 0.5, 0.3333, 0.3467], ["C", 0.6667, 0.6667, 0.3467], ["C", 0.8333, 0.0, 0.3467], ["C", 0.6667, 0.1667, 0.3467], ["C", 0.8333, 0.5, 0.3467], ["C", 0.0, 0.8333, 0.3467], ["C", 0.0, 0.3333, 0.3467], ["H", 0.1667, 0.6667, 0.3245], ["H", 0.3333, 0.0, 0.3245], ["H", 0.1667, 0.1667, 0.3245], ["H", 0.3333, 0.5, 0.3245], ["H", 0.5, 0.8333, 0.3245], ["H", 0.5, 0.3333, 0.3245], ["H", 0.6667, 0.6667, 0.3245], ["H", 0.8333, 0.0, 0.3245], ["H", 0.6667, 0.1667, 0.3245], ["H", 0.8333, 0.5, 0.3245], ["H", 0.0, 0.8333, 0.3245], ["H", 0.0, 0.3333, 0.3245], ["Si", 0.0007, 0.5002, 0.0011], ["Si", 0.1655, 0.8324, 0.998], ["Si", 0.9899, 0.9961, 0.9975], ["Si", 0.1681, 0.3365, 0.0001], ["Si", 0.3353, 0.6671, 0.0009], ["Si", 0.3319, 0.1668, 0.0068], ["Si", 0.4977, 0.5016, 0.002], ["Si", 0.6646, 0.8333, 0.9999], ["Si", 0.5013, 0.9975, 0.9991], ["Si", 0.6726, 0.3404, 0.9992], ["Si", 0.8317, 0.6629, 0.0005], ["Si", 0.837, 0.169, 0.9999], ["C", 0.1681, 0.6693, 0.0128], ["C", 0.3341, 0.9997, 0.0121], ["C", 0.1628, 0.1642, 0.0119], ["C", 0.3329, 0.5003, 0.0146], ["C", 0.4998, 0.8344, 0.0137], ["C", 0.5012, 0.334, 0.0129], ["C", 0.6664, 0.6669, 0.0132], ["C", 0.8306, 0.9992, 0.0135], ["C", 0.6659, 0.1688, 0.0112], ["C", 0.8341, 0.5, 0.0143], ["C", 0.9993, 0.8334, 0.0112], ["C", 0.002, 0.3345, 0.0138], ["Si", 0.1666, 0.6671, 0.052], ["Si", 0.3335, 0.9991, 0.0526], ["Si", 0.1648, 0.1659, 0.0524], ["Si", 0.333, 0.5006, 0.0529], ["Si", 0.5005, 0.8338, 0.0524], ["Si", 0.5009, 0.3338, 0.053], ["Si", 0.6668, 0.6675, 0.0524], ["Si", 0.8327, 0.9995, 0.0521], ["Si", 0.6669, 0.1671, 0.0515], ["Si", 0.8337, 0.4998, 0.0527], ["Si", 0.9995, 0.8331, 0.0514], ["Si", 0.0004, 0.3337, 0.0524], ["C", 0.1667, 0.5, 0.0652], ["C", 0.3333, 0.8333, 0.0652], ["C", 0.1667, 1.0, 0.0652], ["C", 0.3333, 0.3333, 0.0652], ["C", 0.5, 0.6667, 0.0652], ["C", 0.5, 0.1667, 0.0652], ["C", 0.6667, 0.5, 0.0652], ["C", 0.8333, 0.8333, 0.0652], ["C", 0.6667, 1.0, 0.0652], ["C", 0.8333, 0.3333, 0.0652], ["C", 0.0, 0.6667, 0.0652], ["C", 0.0, 0.1667, 0.0652], ["Si", 0.1667, 0.5, 0.1045], ["Si", 0.3333, 0.8333, 0.1045], ["Si", 0.1667, 1.0, 0.1045], ["Si", 0.3333, 0.3333, 0.1045], ["Si", 0.5, 0.6667, 0.1045], ["Si", 0.5, 0.1667, 0.1045], ["Si", 0.6667, 0.5, 0.1045], ["Si", 0.8333, 0.8333, 0.1045], ["Si", 0.6667, 1.0, 0.1045], ["Si", 0.8333, 0.3333, 0.1045], ["Si", 0.0, 0.6667, 0.1045], ["Si", 0.0, 0.1667, 0.1045], ["C", 0.1667, 0.6667, 0.1176], ["C", 0.3333, 0.0, 0.1176], ["C", 0.1667, 0.1667, 0.1176], ["C", 0.3333, 0.5, 0.1176], ["C", 0.5, 0.8333, 0.1176], ["C", 0.5, 0.3333, 0.1176], ["C", 0.6667, 0.6667, 0.1176], ["C", 0.8333, 0.0, 0.1176], ["C", 0.6667, 0.1667, 0.1176], ["C", 0.8333, 0.5, 0.1176], ["C", 0.0, 0.8333, 0.1176], ["C", 0.0, 0.3333, 0.1176], ["Si", 0.1667, 0.6667, 0.1568], ["Si", 0.3333, 0.0, 0.1568], ["Si", 0.1667, 0.1667, 0.1568], ["Si", 0.3333, 0.5, 0.1568], ["Si", 0.5, 0.8333, 0.1568], ["Si", 0.5, 0.3333, 0.1568], ["Si", 0.6667, 0.6667, 0.1568], ["Si", 0.8333, 0.0, 0.1568], ["Si", 0.6667, 0.1667, 0.1568], ["Si", 0.8333, 0.5, 0.1568], ["Si", 0.0, 0.8333, 0.1568], ["Si", 0.0, 0.3333, 0.1568], ["C", 1.0, 0.5, 0.1698], ["C", 0.1667, 0.8333, 0.1698], ["C", 0.0, 0.0, 0.1698], ["C", 0.1667, 0.3333, 0.1698], ["C", 0.3333, 0.6667, 0.1698], ["C", 0.3333, 0.1667, 0.1698], ["C", 0.5, 0.5, 0.1698], ["C", 0.6667, 0.8333, 0.1698], ["C", 0.5, 1.0, 0.1698], ["C", 0.6667, 0.3333, 0.1698], ["C", 0.8333, 0.6667, 0.1698], ["C", 0.8333, 0.1667, 0.1698], ["Si", 1.0, 0.5, 0.2091], ["Si", 0.1667, 0.8333, 0.2091], ["Si", 0.0, 0.0, 0.2091], ["Si", 0.1667, 0.3333, 0.2091], ["Si", 0.3333, 0.6667, 0.2091], ["Si", 0.3333, 0.1667, 0.2091], ["Si", 0.5, 0.5, 0.2091], ["Si", 0.6667, 0.8333, 0.2091], ["Si", 0.5, 1.0, 0.2091], ["Si", 0.6667, 0.3333, 0.2091], ["Si", 0.8333, 0.6667, 0.2091], ["Si", 0.8333, 0.1667, 0.2091], ["C", 0.1667, 0.6667, 0.2222], ["C", 0.3333, 0.0, 0.2222], ["C", 0.1667, 0.1667, 0.2222], ["C", 0.3333, 0.5, 0.2222], ["C", 0.5, 0.8333, 0.2222], ["C", 0.5, 0.3333, 0.2222], ["C", 0.6667, 0.6667, 0.2222], ["C", 0.8333, 0.0, 0.2222], ["C", 0.6667, 0.1667, 0.2222], ["C", 0.8333, 0.5, 0.2222], ["C", 0.0, 0.8333, 0.2222], ["C", 0.0, 0.3333, 0.2222], ["H", 0.1667, 0.6667, 0.2444], ["H", 0.3333, 0.0, 0.2444], ["H", 0.1667, 0.1667, 0.2444], ["H", 0.3333, 0.5, 0.2444], ["H", 0.5, 0.8333, 0.2444], ["H", 0.5, 0.3333, 0.2444], ["H", 0.6667, 0.6667, 0.2444], ["H", 0.8333, 0.0, 0.2444], ["H", 0.6667, 0.1667, 0.2444], ["H", 0.8333, 0.5, 0.2444], ["H", 0.0, 0.8333, 0.2444], ["H", 0.0, 0.3333, 0.2444], ["B", 0.5223, 0.5145, 0.9413], ["Al", 0.3266, 0.0086, 0.7149], ["O", 0.2652, 0.3521, 0.6972], ["B", 0.7262, 0.2087, 0.7066], ["O", 0.28, 0.8384, 0.7297], ["O", 0.5976, 0.1776, 0.6437], ["Al", 0.1217, 0.7097, 0.7072], ["B", 0.3808, 0.4466, 0.7123], ["O", 0.8707, 0.7536, 0.6728], ["O", 0.3457, 0.6614, 0.9672], ["O", 0.1444, 0.9675, 0.7137], ["O", 0.7375, 0.6839, 0.7523], ["O", 0.5172, 0.0458, 0.6011], ["B", 0.9131, 0.1437, 0.8004], ["B", 0.1112, 0.5011, 0.8313], ["O", 0.4308, 0.4888, 0.8768], ["B", 0.5875, 0.1749, 0.6149], ["B", 0.4969, 0.3971, 0.8783], ["O", 0.6812, 0.3763, 0.9656], ["O", 0.9783, 0.9188, 0.8461], ["O", 0.4338, 0.2841, 0.8959], ["Al", 0.3952, 0.4163, 0.7739], ["B", 0.5106, 0.709, 0.7248], ["O", 0.3731, 0.979, 0.6805], ["O", 0.3591, 0.0852, 0.9254], ["O", 0.7042, 0.5565, 0.7004], ["O", 0.7744, 0.222, 0.7338], ["O", 0.9899, 0.145, 0.7775], ["O", 0.848, 0.175, 0.967], ["O", 0.5392, 0.5758, 0.7852], ["O", 0.6544, 0.8135, 0.7248], ["O", 0.3258, 0.621, 0.89], ["O", 0.5227, 0.5067, 0.6048], ["O", 0.8516, 0.2118, 0.6021], ["Al", 0.2579, 0.5011, 0.9467], ["O", 0.6892, 0.7792, 0.8542], ["Al", 0.6791, 0.6003, 0.6248], ["O", 0.2378, 0.9842, 0.6437], ["O", 0.87, 0.9706, 0.6598], ["O", 0.9808, 0.1379, 0.9147], ["B", 0.9697, 0.3953, 0.7935], ["O", 0.7686, 0.3373, 0.8568], ["B", 0.9171, 0.3476, 0.6158], ["O", 0.997, 0.4765, 0.6017], ["B", 0.7664, 0.8047, 0.7347], ["O", 0.8331, 0.0267, 0.8156], ["O", 0.65, 0.0761, 0.6943], ["B", 0.4606, 0.1765, 0.9067], ["B", 0.6805, 0.6665, 0.7816], ["O", 0.9411, 0.3904, 0.7662], ["O", 0.1822, 0.8612, 0.6018], ["O", 0.4236, 0.7338, 0.742], ["O", 0.508, 0.8721, 0.6428], ["O", 0.968, 0.9982, 0.9646], ["B", 0.8209, 0.3437, 0.7495], ["O", 0.8617, 0.581, 0.8704], ["O", 0.9047, 0.8978, 0.7276], ["Al", 0.7477, 0.3522, 0.6578], ["Al", 0.5501, 0.8675, 0.9422], ["Al", 0.8095, 0.8649, 0.8271], ["O", 0.3066, 0.1254, 0.6027], ["O", 0.4381, 0.1789, 0.7264], ["Al", 0.6855, 0.0914, 0.8942], ["O", 0.1836, 0.3471, 0.967], ["O", 0.1337, 0.2956, 0.8803], ["B", 0.2962, 0.7159, 0.7323], ["B", 0.8941, 0.3407, 0.8631], ["O", 0.7568, 0.4266, 0.7495], ["B", 0.2402, 0.9898, 0.6156], ["Al", 0.789, 0.5743, 0.7314], ["B", 0.0109, 0.8674, 0.7212], ["O", 0.8129, 0.6383, 0.967], ["O", 0.3823, 0.8186, 0.9217], ["Al", 0.2493, 0.4621, 0.8667], ["O", 0.4298, 0.4012, 0.7353], ["B", 0.133, 0.2462, 0.7079], ["O", 0.652, 0.831, 0.9663], ["Al", 0.9904, 0.6675, 0.8958], ["B", 0.7491, 0.454, 0.863], ["B", 0.1061, 0.253, 0.7635], ["B", 0.5081, 0.8135, 0.6179], ["B", 0.4557, 0.6049, 0.8973], ["O", 0.1813, 0.5971, 0.7213], ["O", 0.6523, 0.3094, 0.6025], ["O", 0.8932, 0.3531, 0.6426], ["O", 0.0309, 0.448, 0.8566], ["B", 0.2434, 0.8996, 0.6643], ["O", 0.5784, 0.1673, 0.8998], ["O", 0.4845, 0.9709, 0.9649], ["O", 0.7599, 0.3337, 0.6928], ["O", 0.6112, 0.4338, 0.8618], ["B", 0.0065, 0.2218, 0.893], ["O", 0.1514, 0.3018, 0.6022], ["Al", 0.3295, 0.9324, 0.942], ["O", 0.7801, 0.748, 0.7999], ["O", 0.9196, 0.2715, 0.8091], ["B", 0.016, 0.5209, 0.9399], ["O", 0.1766, 0.7309, 0.8924], ["O", 0.9999, 0.8417, 0.8944], ["O", 0.0218, 0.1528, 0.6915], ["O", 0.8287, 0.668, 0.603], ["O", 0.4861, 0.4896, 0.9685], ["O", 0.1118, 0.2323, 0.7357], ["O", 0.9297, 0.5579, 0.9255], ["O", 0.3767, 0.714, 0.6047], ["B", 0.7273, 0.5108, 0.9531], ["O", 0.9763, 0.7172, 0.724], ["B", 0.0813, 0.1712, 0.6163], ["B", 0.6339, 0.8258, 0.8737], ["O", 0.0138, 0.0373, 0.603], ["B", 0.4305, 0.2687, 0.7446], ["O", 0.4547, 0.5921, 0.7076], ["O", 0.7017, 0.0082, 0.9254], ["O", 0.4202, 0.2647, 0.7723], ["O", 0.6249, 0.9473, 0.872], ["O", 0.2462, 0.5243, 0.8339], ["O", 0.0838, 0.1815, 0.6443], ["B", 0.9865, 0.8806, 0.8703], ["Al", 0.8737, 0.0638, 0.9437], ["Al", 0.5444, 0.0141, 0.6648], ["O", 0.123, 0.5056, 0.9277], ["O", 0.1837, 0.8453, 0.9646], ["O", 0.6805, 0.7323, 0.6464], ["O", 0.2163, 0.3674, 0.7772], ["O", 0.4202, 0.5332, 0.926], ["O", 0.8783, 0.2319, 0.8824], ["O", 0.7243, 0.5087, 0.6529], ["O", 0.5806, 0.738, 0.8987], ["B", 0.2891, 0.7217, 0.9009], ["O", 0.6414, 0.5172, 0.9313], ["O", 0.1463, 0.7669, 0.6731], ["B", 0.9932, 0.0995, 0.6651], ["B", 0.7642, 0.6082, 0.6758], ["B", 0.8078, 0.8244, 0.6589], ["O", 0.9968, 0.5007, 0.9681], ["O", 0.6363, 0.8512, 0.6031], ["O", 0.0529, 0.5225, 0.8078]]}, "structure_after_r2scan": {"lattice_angstrom": [[9.228, 5.328, 0.0], [-9.228, 5.328, 0.0], [0.0, 0.0, 48.171]], "sites_fractional": [["Si", 0.9996, 0.4963, 0.5682], ["Si", 0.1668, 0.8348, 0.5678], ["Si", 0.9997, 0.0039, 0.5689], ["Si", 0.1646, 0.3283, 0.5687], ["Si", 0.3385, 0.6721, 0.5702], ["Si", 0.3269, 0.1581, 0.5686], ["Si", 0.5011, 0.4989, 0.5708], ["Si", 0.6601, 0.8345, 0.5693], ["Si", 0.5016, 0.0055, 0.5665], ["Si", 0.6628, 0.3294, 0.568], ["Si", 0.8305, 0.6659, 0.5701], ["Si", 0.8365, 0.174, 0.5683], ["C", 0.167, 0.6663, 0.5572], ["C", 0.3328, 0.9987, 0.5543], ["C", 0.1667, 0.1653, 0.5549], ["C", 0.3331, 0.5, 0.5581], ["C", 0.4984, 0.8367, 0.5549], ["C", 0.4955, 0.3296, 0.5568], ["C", 0.6647, 0.6681, 0.5565], ["C", 0.8309, 0.0014, 0.5572], ["C", 0.6691, 0.1689, 0.5544], ["C", 0.8315, 0.4986, 0.5565], ["C", 0.9978, 0.834, 0.5568], ["C", 0.003, 0.3338, 0.5545], ["Si", 0.1671, 0.6664, 0.5172], ["Si", 0.3332, 0.9998, 0.5159], ["Si", 0.1669, 0.1664, 0.5164], ["Si", 0.3334, 0.5, 0.5176], ["Si", 0.4995, 0.8337, 0.5163], ["Si", 0.4987, 0.3325, 0.5171], ["Si", 0.6662, 0.667, 0.5173], ["Si", 0.8326, 0.0001, 0.5172], ["Si", 0.6675, 0.1671, 0.516], ["Si", 0.8326, 0.4995, 0.517], ["Si", 0.9991, 0.8335, 0.5171], ["Si", 0.0006, 0.3332, 0.5162], ["C", 0.1667, 0.5, 0.5037], ["C", 0.3333, 0.8333, 0.5037], ["C", 0.1667, 1.0, 0.5037], ["C", 0.3333, 0.3333, 0.5037], ["C", 0.5, 0.6667, 0.5037], ["C", 0.5, 0.1667, 0.5037], ["C", 0.6667, 0.5, 0.5037], ["C", 0.8333, 0.8333, 0.5037], ["C", 0.6667, 1.0, 0.5037], ["C", 0.8333, 0.3333, 0.5037], ["C", 0.0, 0.6667, 0.5037], ["C", 0.0, 0.1667, 0.5037], ["Si", 0.1667, 0.5, 0.4644], ["Si", 0.3333, 0.8333, 0.4644], ["Si", 0.1667, 1.0, 0.4644], ["Si", 0.3333, 0.3333, 0.4644], ["Si", 0.5, 0.6667, 0.4644], ["Si", 0.5, 0.1667, 0.4644], ["Si", 0.6667, 0.5, 0.4644], ["Si", 0.8333, 0.8333, 0.4644], ["Si", 0.6667, 1.0, 0.4644], ["Si", 0.8333, 0.3333, 0.4644], ["Si", 0.0, 0.6667, 0.4644], ["Si", 0.0, 0.1667, 0.4644], ["C", 0.1667, 0.6667, 0.4513], ["C", 0.3333, 0.0, 0.4513], ["C", 0.1667, 0.1667, 0.4513], ["C", 0.3333, 0.5, 0.4513], ["C", 0.5, 0.8333, 0.4513], ["C", 0.5, 0.3333, 0.4513], ["C", 0.6667, 0.6667, 0.4513], ["C", 0.8333, 0.0, 0.4513], ["C", 0.6667, 0.1667, 0.4513], ["C", 0.8333, 0.5, 0.4513], ["C", 0.0, 0.8333, 0.4513], ["C", 0.0, 0.3333, 0.4513], ["Si", 0.1667, 0.6667, 0.4121], ["Si", 0.3333, 0.0, 0.4121], ["Si", 0.1667, 0.1667, 0.4121], ["Si", 0.3333, 0.5, 0.4121], ["Si", 0.5, 0.8333, 0.4121], ["Si", 0.5, 0.3333, 0.4121], ["Si", 0.6667, 0.6667, 0.4121], ["Si", 0.8333, 0.0, 0.4121], ["Si", 0.6667, 0.1667, 0.4121], ["Si", 0.8333, 0.5, 0.4121], ["Si", 0.0, 0.8333, 0.4121], ["Si", 0.0, 0.3333, 0.4121], ["C", 1.0, 0.5, 0.3991], ["C", 0.1667, 0.8333, 0.3991], ["C", 0.0, 0.0, 0.3991], ["C", 0.1667, 0.3333, 0.3991], ["C", 0.3333, 0.6667, 0.3991], ["C", 0.3333, 0.1667, 0.3991], ["C", 0.5, 0.5, 0.3991], ["C", 0.6667, 0.8333, 0.3991], ["C", 0.5, 1.0, 0.3991], ["C", 0.6667, 0.3333, 0.3991], ["C", 0.8333, 0.6667, 0.3991], ["C", 0.8333, 0.1667, 0.3991], ["Si", 1.0, 0.5, 0.3598], ["Si", 0.1667, 0.8333, 0.3598], ["Si", 0.0, 0.0, 0.3598], ["Si", 0.1667, 0.3333, 0.3598], ["Si", 0.3333, 0.6667, 0.3598], ["Si", 0.3333, 0.1667, 0.3598], ["Si", 0.5, 0.5, 0.3598], ["Si", 0.6667, 0.8333, 0.3598], ["Si", 0.5, 1.0, 0.3598], ["Si", 0.6667, 0.3333, 0.3598], ["Si", 0.8333, 0.6667, 0.3598], ["Si", 0.8333, 0.1667, 0.3598], ["C", 0.1667, 0.6667, 0.3467], ["C", 0.3333, 0.0, 0.3467], ["C", 0.1667, 0.1667, 0.3467], ["C", 0.3333, 0.5, 0.3467], ["C", 0.5, 0.8333, 0.3467], ["C", 0.5, 0.3333, 0.3467], ["C", 0.6667, 0.6667, 0.3467], ["C", 0.8333, 0.0, 0.3467], ["C", 0.6667, 0.1667, 0.3467], ["C", 0.8333, 0.5, 0.3467], ["C", 0.0, 0.8333, 0.3467], ["C", 0.0, 0.3333, 0.3467], ["H", 0.1667, 0.6667, 0.3245], ["H", 0.3333, 0.0, 0.3245], ["H", 0.1667, 0.1667, 0.3245], ["H", 0.3333, 0.5, 0.3245], ["H", 0.5, 0.8333, 0.3245], ["H", 0.5, 0.3333, 0.3245], ["H", 0.6667, 0.6667, 0.3245], ["H", 0.8333, 0.0, 0.3245], ["H", 0.6667, 0.1667, 0.3245], ["H", 0.8333, 0.5, 0.3245], ["H", 0.0, 0.8333, 0.3245], ["H", 0.0, 0.3333, 0.3245], ["Si", 0.002, 0.4996, 0.0009], ["Si", 0.1681, 0.8328, 0.9976], ["Si", 0.9917, 0.9965, 0.9974], ["Si", 0.1685, 0.3345, 0.0004], ["Si", 0.3338, 0.6647, 0.0007], ["Si", 0.3329, 0.166, 0.0066], ["Si", 0.4977, 0.4999, 0.0022], ["Si", 0.6638, 0.8306, 0.9992], ["Si", 0.5042, 0.9963, 0.9986], ["Si", 0.6731, 0.3392, 0.9993], ["Si", 0.8329, 0.6627, 0.0003], ["Si", 0.8382, 0.1694, 0.9998], ["C", 0.168, 0.6687, 0.0128], ["C", 0.3363, 0.9994, 0.0118], ["C", 0.1637, 0.163, 0.0122], ["C", 0.3333, 0.4991, 0.0146], ["C", 0.4998, 0.8323, 0.0133], ["C", 0.5019, 0.3329, 0.0131], ["C", 0.6672, 0.6659, 0.013], ["C", 0.8304, 0.998, 0.013], ["C", 0.6672, 0.168, 0.0111], ["C", 0.8356, 0.4997, 0.0141], ["C", 0.0007, 0.8333, 0.0108], ["C", 0.0027, 0.3341, 0.0138], ["Si", 0.1665, 0.667, 0.0519], ["Si", 0.3339, 0.9991, 0.0525], ["Si", 0.165, 0.1657, 0.0525], ["Si", 0.3329, 0.5004, 0.0528], ["Si", 0.5005, 0.8334, 0.0521], ["Si", 0.5009, 0.3334, 0.0531], ["Si", 0.6668, 0.6674, 0.0522], ["Si", 0.8324, 0.999, 0.0518], ["Si", 0.667, 0.1669, 0.0514], ["Si", 0.834, 0.4996, 0.0525], ["Si", 0.9997, 0.8329, 0.0512], ["Si", 0.0006, 0.3338, 0.0524], ["C", 0.1667, 0.5, 0.0652], ["C", 0.3333, 0.8333, 0.0652], ["C", 0.1667, 1.0, 0.0652], ["C", 0.3333, 0.3333, 0.0652], ["C", 0.5, 0.6667, 0.0652], ["C", 0.5, 0.1667, 0.0652], ["C", 0.6667, 0.5, 0.0652], ["C", 0.8333, 0.8333, 0.0652], ["C", 0.6667, 1.0, 0.0652], ["C", 0.8333, 0.3333, 0.0652], ["C", 0.0, 0.6667, 0.0652], ["C", 0.0, 0.1667, 0.0652], ["Si", 0.1667, 0.5, 0.1045], ["Si", 0.3333, 0.8333, 0.1045], ["Si", 0.1667, 1.0, 0.1045], ["Si", 0.3333, 0.3333, 0.1045], ["Si", 0.5, 0.6667, 0.1045], ["Si", 0.5, 0.1667, 0.1045], ["Si", 0.6667, 0.5, 0.1045], ["Si", 0.8333, 0.8333, 0.1045], ["Si", 0.6667, 1.0, 0.1045], ["Si", 0.8333, 0.3333, 0.1045], ["Si", 0.0, 0.6667, 0.1045], ["Si", 0.0, 0.1667, 0.1045], ["C", 0.1667, 0.6667, 0.1176], ["C", 0.3333, 0.0, 0.1176], ["C", 0.1667, 0.1667, 0.1176], ["C", 0.3333, 0.5, 0.1176], ["C", 0.5, 0.8333, 0.1176], ["C", 0.5, 0.3333, 0.1176], ["C", 0.6667, 0.6667, 0.1176], ["C", 0.8333, 0.0, 0.1176], ["C", 0.6667, 0.1667, 0.1176], ["C", 0.8333, 0.5, 0.1176], ["C", 0.0, 0.8333, 0.1176], ["C", 0.0, 0.3333, 0.1176], ["Si", 0.1667, 0.6667, 0.1568], ["Si", 0.3333, 0.0, 0.1568], ["Si", 0.1667, 0.1667, 0.1568], ["Si", 0.3333, 0.5, 0.1568], ["Si", 0.5, 0.8333, 0.1568], ["Si", 0.5, 0.3333, 0.1568], ["Si", 0.6667, 0.6667, 0.1568], ["Si", 0.8333, 0.0, 0.1568], ["Si", 0.6667, 0.1667, 0.1568], ["Si", 0.8333, 0.5, 0.1568], ["Si", 0.0, 0.8333, 0.1568], ["Si", 0.0, 0.3333, 0.1568], ["C", 1.0, 0.5, 0.1698], ["C", 0.1667, 0.8333, 0.1698], ["C", 0.0, 0.0, 0.1698], ["C", 0.1667, 0.3333, 0.1698], ["C", 0.3333, 0.6667, 0.1698], ["C", 0.3333, 0.1667, 0.1698], ["C", 0.5, 0.5, 0.1698], ["C", 0.6667, 0.8333, 0.1698], ["C", 0.5, 1.0, 0.1698], ["C", 0.6667, 0.3333, 0.1698], ["C", 0.8333, 0.6667, 0.1698], ["C", 0.8333, 0.1667, 0.1698], ["Si", 1.0, 0.5, 0.2091], ["Si", 0.1667, 0.8333, 0.2091], ["Si", 0.0, 0.0, 0.2091], ["Si", 0.1667, 0.3333, 0.2091], ["Si", 0.3333, 0.6667, 0.2091], ["Si", 0.3333, 0.1667, 0.2091], ["Si", 0.5, 0.5, 0.2091], ["Si", 0.6667, 0.8333, 0.2091], ["Si", 0.5, 1.0, 0.2091], ["Si", 0.6667, 0.3333, 0.2091], ["Si", 0.8333, 0.6667, 0.2091], ["Si", 0.8333, 0.1667, 0.2091], ["C", 0.1667, 0.6667, 0.2222], ["C", 0.3333, 0.0, 0.2222], ["C", 0.1667, 0.1667, 0.2222], ["C", 0.3333, 0.5, 0.2222], ["C", 0.5, 0.8333, 0.2222], ["C", 0.5, 0.3333, 0.2222], ["C", 0.6667, 0.6667, 0.2222], ["C", 0.8333, 0.0, 0.2222], ["C", 0.6667, 0.1667, 0.2222], ["C", 0.8333, 0.5, 0.2222], ["C", 0.0, 0.8333, 0.2222], ["C", 0.0, 0.3333, 0.2222], ["H", 0.1667, 0.6667, 0.2444], ["H", 0.3333, 0.0, 0.2444], ["H", 0.1667, 0.1667, 0.2444], ["H", 0.3333, 0.5, 0.2444], ["H", 0.5, 0.8333, 0.2444], ["H", 0.5, 0.3333, 0.2444], ["H", 0.6667, 0.6667, 0.2444], ["H", 0.8333, 0.0, 0.2444], ["H", 0.6667, 0.1667, 0.2444], ["H", 0.8333, 0.5, 0.2444], ["H", 0.0, 0.8333, 0.2444], ["H", 0.0, 0.3333, 0.2444], ["B", 0.5217, 0.5108, 0.942], ["Al", 0.314, 0.9497, 0.716], ["O", 0.2778, 0.2637, 0.7009], ["B", 0.7355, 0.1799, 0.7039], ["O", 0.2692, 0.7725, 0.7244], ["O", 0.5896, 0.162, 0.6434], ["Al", 0.1125, 0.6581, 0.701], ["B", 0.385, 0.3641, 0.717], ["O", 0.8501, 0.7251, 0.6751], ["O", 0.3362, 0.6524, 0.9672], ["O", 0.1346, 0.9158, 0.7172], ["O", 0.7395, 0.6143, 0.7562], ["O", 0.5126, 0.0364, 0.6006], ["B", 0.9091, 0.0977, 0.8012], ["B", 0.1287, 0.4875, 0.828], ["O", 0.4526, 0.4986, 0.8779], ["B", 0.5815, 0.1645, 0.6145], ["B", 0.5165, 0.4043, 0.8792], ["O", 0.6811, 0.3749, 0.9656], ["O", 0.9692, 0.8915, 0.8446], ["O", 0.4514, 0.2904, 0.8966], ["Al", 0.3967, 0.3422, 0.7778], ["B", 0.4901, 0.6286, 0.7295], ["O", 0.3664, 0.9535, 0.6804], ["O", 0.3756, 0.0837, 0.9239], ["O", 0.6976, 0.5212, 0.7027], ["O", 0.8023, 0.1859, 0.7288], ["O", 0.985, 0.0843, 0.7796], ["O", 0.8522, 0.1794, 0.9669], ["O", 0.5382, 0.503, 0.7886], ["O", 0.6325, 0.7331, 0.7327], ["O", 0.3376, 0.6238, 0.8895], ["O", 0.5165, 0.4961, 0.6042], ["O", 0.8479, 0.2083, 0.6021], ["Al", 0.2551, 0.494, 0.9473], ["O", 0.6846, 0.7645, 0.8574], ["Al", 0.6695, 0.5817, 0.6249], ["O", 0.241, 0.9766, 0.6436], ["O", 0.8742, 0.9443, 0.656], ["O", 0.0044, 0.1611, 0.9153], ["B", 0.9886, 0.3514, 0.7915], ["O", 0.783, 0.3382, 0.8541], ["B", 0.9131, 0.3439, 0.6157], ["O", 0.994, 0.4724, 0.6017], ["B", 0.7537, 0.7306, 0.739], ["O", 0.809, 0.9845, 0.8153], ["O", 0.6572, 0.052, 0.6905], ["B", 0.4792, 0.1815, 0.9065], ["B", 0.6766, 0.6033, 0.7848], ["O", 0.9624, 0.3294, 0.764], ["O", 0.1797, 0.8561, 0.6015], ["O", 0.3896, 0.654, 0.7416], ["O", 0.4987, 0.8538, 0.642], ["O", 0.9742, 0.0026, 0.9644], ["B", 0.8449, 0.2957, 0.7474], ["O", 0.8789, 0.5793, 0.8696], ["O", 0.888, 0.8281, 0.7303], ["Al", 0.7361, 0.3321, 0.6581], ["Al", 0.5686, 0.8683, 0.939], ["Al", 0.7935, 0.8281, 0.8279], ["O", 0.3044, 0.1196, 0.6026], ["O", 0.4396, 0.0981, 0.733], ["Al", 0.7055, 0.1009, 0.894], ["O", 0.1814, 0.3395, 0.9671], ["O", 0.1512, 0.3025, 0.8785], ["B", 0.2757, 0.6446, 0.7272], ["B", 0.9091, 0.3422, 0.8604], ["O", 0.7781, 0.3753, 0.7505], ["B", 0.2398, 0.9842, 0.6154], ["Al", 0.7883, 0.5118, 0.7313], ["B", 0.0003, 0.8082, 0.7226], ["O", 0.8161, 0.6378, 0.9667], ["O", 0.3927, 0.8197, 0.9213], ["Al", 0.2722, 0.4686, 0.8657], ["O", 0.4383, 0.3238, 0.7401], ["B", 0.1355, 0.1745, 0.7098], ["O", 0.6483, 0.8205, 0.9655], ["Al", 0.0006, 0.6669, 0.8959], ["B", 0.7642, 0.4535, 0.862], ["B", 0.1033, 0.1867, 0.7649], ["B", 0.5016, 0.7987, 0.6169], ["B", 0.4634, 0.6065, 0.8991], ["O", 0.166, 0.5354, 0.7127], ["O", 0.6457, 0.3, 0.6026], ["O", 0.8873, 0.349, 0.6427], ["O", 0.0442, 0.4461, 0.8527], ["B", 0.2397, 0.8826, 0.663], ["O", 0.6013, 0.18, 0.8994], ["O", 0.4955, 0.9726, 0.9643], ["O", 0.754, 0.3082, 0.6932], ["O", 0.6271, 0.4362, 0.8619], ["B", 0.0264, 0.2353, 0.8923], ["O", 0.1463, 0.2958, 0.6024], ["Al", 0.3416, 0.9332, 0.9423], ["O", 0.7655, 0.7016, 0.8027], ["O", 0.9374, 0.2358, 0.8093], ["B", 0.0191, 0.5166, 0.9395], ["O", 0.1862, 0.731, 0.8921], ["O", 0.003, 0.8376, 0.894], ["O", 0.0283, 0.0938, 0.6915], ["O", 0.8204, 0.6558, 0.6034], ["O", 0.4835, 0.4826, 0.9687], ["O", 0.1022, 0.1656, 0.737], ["O", 0.9353, 0.5565, 0.9251], ["O", 0.3711, 0.7024, 0.6037], ["B", 0.7268, 0.5096, 0.9536], ["O", 0.9708, 0.6594, 0.7212], ["B", 0.0779, 0.1648, 0.6164], ["B", 0.6415, 0.8268, 0.8761], ["O", 0.0127, 0.0326, 0.6028], ["B", 0.4343, 0.1903, 0.7507], ["O", 0.4429, 0.5082, 0.7133], ["O", 0.7234, 0.0171, 0.9247], ["O", 0.4217, 0.1909, 0.7783], ["O", 0.639, 0.9506, 0.8731], ["O", 0.2666, 0.5212, 0.8323], ["O", 0.0786, 0.1704, 0.6446], ["B", 0.9835, 0.8656, 0.8694], ["Al", 0.8945, 0.0818, 0.9437], ["Al", 0.5367, 0.9948, 0.6635], ["O", 0.123, 0.4969, 0.9268], ["O", 0.1923, 0.8489, 0.9642], ["O", 0.6691, 0.7112, 0.6468], ["O", 0.2187, 0.2968, 0.7785], ["O", 0.4202, 0.5297, 0.9265], ["O", 0.8959, 0.2382, 0.8808], ["O", 0.7078, 0.4858, 0.6541], ["O", 0.5861, 0.7453, 0.9025], ["B", 0.2997, 0.7239, 0.9007], ["O", 0.6423, 0.5174, 0.9317], ["O", 0.1396, 0.7463, 0.6695], ["B", 0.9959, 0.068, 0.664], ["B", 0.7488, 0.5794, 0.6778], ["B", 0.7976, 0.7987, 0.6591], ["O", 0.002, 0.499, 0.9677], ["O", 0.6312, 0.8392, 0.6027], ["O", 0.0704, 0.4867, 0.8028]]}, "definitions": "The barrier for holes is the channel's valence edge less the insulator's, and that for electrons is the insulator's conduction edge less the channel's. By our own rule, the glass's valence edge passes over one filled level for every 20 anions, which in oxides usually puts it 0.2 to 0.7 eV under the highest, and with nitrogen can put it further. Its conduction edge passes over up to as many empty levels that are spread over fewer than ten atoms.", "run_times": ["r²SCAN and HSE06 on the channel's crystal (8 atoms): 8 s on 16 vCPUs (Intel Xeon).", "melt, quench and vibrations of the glass with PET-MAD, 6 runs (125 atoms): 2,327 to 3,425 s each on 4 vCPUs (AMD EPYC).", "r²SCAN relaxation of the glass in the DFT code, 6 runs (125 atoms): 206 to 721 s each on 16 vCPUs (AMD EPYC, Intel Xeon).", "levels of the glass in the DFT code, once with HSE06 and twice with dielectric-dependent PBE0, 6 runs (125 atoms): 221 to 334 s each on 16 vCPUs (AMD EPYC).", "melt and quench of the insulator on the channel with PET-MAD, 10 runs (305 atoms): 788 to 6,338 s each on 16 vCPUs (AMD EPYC, Intel Xeon).", "r²SCAN relaxation of the stack in the DFT code, 10 runs (401 atoms): 216 to 737 s each on 16 vCPUs (AMD EPYC, Intel Xeon)."]}